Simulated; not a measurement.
{"material": "amorphous Zr₀.₆Si₀.₄O₁.₂₂N₀.₅₂ on 4H-SiC", "family": "amorphous insulators on GaN and silicon carbide", "design": {"channel": "4H-SiC", "host": "Zr", "guest": "Si", "share": 0.4, "nitrogen": 0.3}, "what": "one periodic stack of amorphous Zr₀.₆Si₀.₄O₁.₂₂N₀.₅₂ and 4H-SiC(0001), with two interfaces", "formula": "Zr24C120H24N24O56Si136", "method": "Quenched from the melt with the learned potential PET-MAD, and partly relaxed in r²SCAN with the channel's inner planes held. The barriers use this stack's line-up, HSE06 edges for the channel, and dielectric-dependent PBE0 edges for the vibrating glass. The channel is two mirrored halves, whose backs are capped with hydrogen and face each other across a gap.", "check_against_measurements": {"summary": "Barriers for holes were compared with 18 photoemission values from three groups, mostly of simple oxides on GaN. A change of insulator within one group's values was 0.63 eV off, against 1.03 eV for predicting no change, but among the metal oxides alone it was hardly better than predicting no change. Barriers for electrons failed the same check (1.6 eV off, no better than no change), and oxynitrides, the interface's own dipole and the other properties are unchecked.", "properties": {"barrier for holes": {"bar": "missed, with an error in a change of 0.63 eV, where 0.5 was allowed and predicting no change gives 1.03", "least_change_taken_as_resolved": "0.65 eV"}}, "failed": {"barrier for electrons": "an error in a change of 1.63 eV, against a bar of 0.50 and 1.60 for predicting no change"}}, "known_limit": "Against 12 measured cases on GaN and SiC, ten of this method's conduction edges were within about 0.8 eV, as often high as low. MgO's was about 3 eV too low, and that of an oxide of Al and Ti 1.5 eV too high. So a change in the barrier for electrons between insulators was no better than predicting none.", "caveats": ["By our own rule, a cell is partly crystallised if its cations' strongest Bragg peak is over half a perfect crystal's. Glassy ones have 0.15 to 0.4 of it, and some lie between.", "The hybrid's gaps of these glasses can miss those of real films by about 2 eV either way. Silica's is 9.9 eV against a measured 8.9 (Afanas'ev and Stesmans, 2000), and MgO's barriers on GaN are 2.3 eV for holes and 0.1 for electrons, against a measured 1.2 and 2.8 (Supardan and colleagues, 2019)."], "quench_ps": 13.8, "partly_crystallised": false, "strongest_bragg_peak_of_the_cations": 0.228, "barriers_ev": {"electrons": 0.543, "holes": 1.261}, "r2scan_gap_at_one_k_point_ev": 2.802, "largest_force_left_ev_angstrom": 0.06, "structure_from_learned_potential": {"lattice_angstrom": [[9.228, 5.328, 0.0], [-9.228, 5.328, 0.0], [0.0, 0.0, 44.808]], "sites_fractional": [["Si", 0.0011, 0.5027, 0.6106], ["Si", 0.1643, 0.8386, 0.6127], ["Si", 0.9912, 0.9951, 0.6103], ["Si", 0.1627, 0.3321, 0.6105], ["Si", 0.329, 0.6676, 0.611], ["Si", 0.3283, 0.1693, 0.6134], ["Si", 0.4957, 0.4985, 0.6114], ["Si", 0.664, 0.8413, 0.6133], ["Si", 0.4942, 0.0002, 0.6126], ["Si", 0.6633, 0.3315, 0.6117], ["Si", 0.8287, 0.6693, 0.6099], ["Si", 0.8362, 0.1689, 0.6103], ["C", 0.1645, 0.6712, 0.5974], ["C", 0.331, 0.0045, 0.5982], ["C", 0.1617, 0.1641, 0.5976], ["C", 0.3304, 0.5, 0.5977], ["C", 0.4974, 0.8356, 0.5983], ["C", 0.4969, 0.3323, 0.5981], ["C", 0.6612, 0.6704, 0.5988], ["C", 0.8287, 0.9994, 0.5965], ["C", 0.6648, 0.166, 0.5985], ["C", 0.8297, 0.5004, 0.598], ["C", 0.9967, 0.8325, 0.597], ["C", 0.9998, 0.3367, 0.5965], ["Si", 0.1663, 0.6679, 0.5554], ["Si", 0.333, 0.0011, 0.5559], ["Si", 0.1661, 0.1658, 0.5554], ["Si", 0.3328, 0.4999, 0.5554], ["Si", 0.5, 0.8341, 0.5558], ["Si", 0.499, 0.3324, 0.5556], ["Si", 0.6654, 0.6678, 0.5557], ["Si", 0.8321, 0.9994, 0.555], ["Si", 0.6659, 0.1663, 0.5557], ["Si", 0.8326, 0.4999, 0.5554], ["Si", 1.0, 0.8332, 0.5551], ["Si", 0.0002, 0.334, 0.5549], ["C", 0.1667, 0.5, 0.5415], ["C", 0.3333, 0.8333, 0.5415], ["C", 0.1667, 1.0, 0.5415], ["C", 0.3333, 0.3333, 0.5415], ["C", 0.5, 0.6667, 0.5415], ["C", 0.5, 0.1667, 0.5415], ["C", 0.6667, 0.5, 0.5415], ["C", 0.8333, 0.8333, 0.5415], ["C", 0.6667, 1.0, 0.5415], ["C", 0.8333, 0.3333, 0.5415], ["C", 0.0, 0.6667, 0.5415], ["C", 0.0, 0.1667, 0.5415], ["Si", 0.1667, 0.5, 0.4992], ["Si", 0.3333, 0.8333, 0.4992], ["Si", 0.1667, 1.0, 0.4992], ["Si", 0.3333, 0.3333, 0.4992], ["Si", 0.5, 0.6667, 0.4992], ["Si", 0.5, 0.1667, 0.4992], ["Si", 0.6667, 0.5, 0.4992], ["Si", 0.8333, 0.8333, 0.4992], ["Si", 0.6667, 1.0, 0.4992], ["Si", 0.8333, 0.3333, 0.4992], ["Si", 0.0, 0.6667, 0.4992], ["Si", 0.0, 0.1667, 0.4992], ["C", 0.1667, 0.6667, 0.4851], ["C", 0.3333, 0.0, 0.4851], ["C", 0.1667, 0.1667, 0.4851], ["C", 0.3333, 0.5, 0.4851], ["C", 0.5, 0.8333, 0.4851], ["C", 0.5, 0.3333, 0.4851], ["C", 0.6667, 0.6667, 0.4851], ["C", 0.8333, 0.0, 0.4851], ["C", 0.6667, 0.1667, 0.4851], ["C", 0.8333, 0.5, 0.4851], ["C", 0.0, 0.8333, 0.4851], ["C", 0.0, 0.3333, 0.4851], ["Si", 0.1667, 0.6667, 0.443], ["Si", 0.3333, 0.0, 0.443], ["Si", 0.1667, 0.1667, 0.443], ["Si", 0.3333, 0.5, 0.443], ["Si", 0.5, 0.8333, 0.443], ["Si", 0.5, 0.3333, 0.443], ["Si", 0.6667, 0.6667, 0.443], ["Si", 0.8333, 0.0, 0.443], ["Si", 0.6667, 0.1667, 0.443], ["Si", 0.8333, 0.5, 0.443], ["Si", 0.0, 0.8333, 0.443], ["Si", 0.0, 0.3333, 0.443], ["C", 1.0, 0.5, 0.4291], ["C", 0.1667, 0.8333, 0.4291], ["C", 0.0, 0.0, 0.4291], ["C", 0.1667, 0.3333, 0.4291], ["C", 0.3333, 0.6667, 0.4291], ["C", 0.3333, 0.1667, 0.4291], ["C", 0.5, 0.5, 0.4291], ["C", 0.6667, 0.8333, 0.4291], ["C", 0.5, 1.0, 0.4291], ["C", 0.6667, 0.3333, 0.4291], ["C", 0.8333, 0.6667, 0.4291], ["C", 0.8333, 0.1667, 0.4291], ["Si", 1.0, 0.5, 0.3868], ["Si", 0.1667, 0.8333, 0.3868], ["Si", 0.0, 0.0, 0.3868], ["Si", 0.1667, 0.3333, 0.3868], ["Si", 0.3333, 0.6667, 0.3868], ["Si", 0.3333, 0.1667, 0.3868], ["Si", 0.5, 0.5, 0.3868], ["Si", 0.6667, 0.8333, 0.3868], ["Si", 0.5, 1.0, 0.3868], ["Si", 0.6667, 0.3333, 0.3868], ["Si", 0.8333, 0.6667, 0.3868], ["Si", 0.8333, 0.1667, 0.3868], ["C", 0.1667, 0.6667, 0.3728], ["C", 0.3333, 0.0, 0.3728], ["C", 0.1667, 0.1667, 0.3728], ["C", 0.3333, 0.5, 0.3728], ["C", 0.5, 0.8333, 0.3728], ["C", 0.5, 0.3333, 0.3728], ["C", 0.6667, 0.6667, 0.3728], ["C", 0.8333, 0.0, 0.3728], ["C", 0.6667, 0.1667, 0.3728], ["C", 0.8333, 0.5, 0.3728], ["C", 0.0, 0.8333, 0.3728], ["C", 0.0, 0.3333, 0.3728], ["H", 0.1667, 0.6667, 0.3489], ["H", 0.3333, 0.0, 0.3489], ["H", 0.1667, 0.1667, 0.3489], ["H", 0.3333, 0.5, 0.3489], ["H", 0.5, 0.8333, 0.3489], ["H", 0.5, 0.3333, 0.3489], ["H", 0.6667, 0.6667, 0.3489], ["H", 0.8333, 0.0, 0.3489], ["H", 0.6667, 0.1667, 0.3489], ["H", 0.8333, 0.5, 0.3489], ["H", 0.0, 0.8333, 0.3489], ["H", 0.0, 0.3333, 0.3489], ["Si", 0.0045, 0.5054, 0.0007], ["Si", 0.1716, 0.834, 0.0006], ["Si", 0.0027, 0.0088, 0.0007], ["Si", 0.1653, 0.3355, 0.0026], ["Si", 0.3339, 0.6663, 0.9988], ["Si", 0.3352, 0.1687, 0.0003], ["Si", 0.5086, 0.5037, 0.9979], ["Si", 0.6683, 0.8387, 0.0001], ["Si", 0.5051, 0.0022, 0.9993], ["Si", 0.668, 0.3357, 0.0004], ["Si", 0.8393, 0.6783, 0.9993], ["Si", 0.8365, 0.1726, 0.0007], ["C", 0.1695, 0.6681, 0.0149], ["C", 0.3369, 0.002, 0.0133], ["C", 0.1699, 0.1696, 0.015], ["C", 0.339, 0.5027, 0.0132], ["C", 0.4998, 0.8337, 0.0136], ["C", 0.5023, 0.336, 0.0138], ["C", 0.6709, 0.6717, 0.0131], ["C", 0.8344, 0.0043, 0.0148], ["C", 0.6686, 0.17, 0.0142], ["C", 0.8361, 0.5065, 0.0125], ["C", 0.0056, 0.8401, 0.0134], ["C", 0.9996, 0.3388, 0.0155], ["Si", 0.1674, 0.6665, 0.0565], ["Si", 0.3341, 0.0002, 0.0559], ["Si", 0.1673, 0.1668, 0.0566], ["Si", 0.3351, 0.501, 0.0557], ["Si", 0.4997, 0.8332, 0.0559], ["Si", 0.5001, 0.3339, 0.056], ["Si", 0.6671, 0.6673, 0.0558], ["Si", 0.8333, 0.0007, 0.0564], ["Si", 0.6668, 0.167, 0.0562], ["Si", 0.8338, 0.5013, 0.0558], ["Si", 0.0008, 0.8345, 0.0561], ["Si", 0.9996, 0.3344, 0.0569], ["C", 0.1667, 0.5, 0.0701], ["C", 0.3333, 0.8333, 0.0701], ["C", 0.1667, 1.0, 0.0701], ["C", 0.3333, 0.3333, 0.0701], ["C", 0.5, 0.6667, 0.0701], ["C", 0.5, 0.1667, 0.0701], ["C", 0.6667, 0.5, 0.0701], ["C", 0.8333, 0.8333, 0.0701], ["C", 0.6667, 1.0, 0.0701], ["C", 0.8333, 0.3333, 0.0701], ["C", 0.0, 0.6667, 0.0701], ["C", 0.0, 0.1667, 0.0701], ["Si", 0.1667, 0.5, 0.1124], ["Si", 0.3333, 0.8333, 0.1124], ["Si", 0.1667, 1.0, 0.1124], ["Si", 0.3333, 0.3333, 0.1124], ["Si", 0.5, 0.6667, 0.1124], ["Si", 0.5, 0.1667, 0.1124], ["Si", 0.6667, 0.5, 0.1124], ["Si", 0.8333, 0.8333, 0.1124], ["Si", 0.6667, 1.0, 0.1124], ["Si", 0.8333, 0.3333, 0.1124], ["Si", 0.0, 0.6667, 0.1124], ["Si", 0.0, 0.1667, 0.1124], ["C", 0.1667, 0.6667, 0.1265], ["C", 0.3333, 0.0, 0.1265], ["C", 0.1667, 0.1667, 0.1265], ["C", 0.3333, 0.5, 0.1265], ["C", 0.5, 0.8333, 0.1265], ["C", 0.5, 0.3333, 0.1265], ["C", 0.6667, 0.6667, 0.1265], ["C", 0.8333, 0.0, 0.1265], ["C", 0.6667, 0.1667, 0.1265], ["C", 0.8333, 0.5, 0.1265], ["C", 0.0, 0.8333, 0.1265], ["C", 0.0, 0.3333, 0.1265], ["Si", 0.1667, 0.6667, 0.1686], ["Si", 0.3333, 0.0, 0.1686], ["Si", 0.1667, 0.1667, 0.1686], ["Si", 0.3333, 0.5, 0.1686], ["Si", 0.5, 0.8333, 0.1686], ["Si", 0.5, 0.3333, 0.1686], ["Si", 0.6667, 0.6667, 0.1686], ["Si", 0.8333, 0.0, 0.1686], ["Si", 0.6667, 0.1667, 0.1686], ["Si", 0.8333, 0.5, 0.1686], ["Si", 0.0, 0.8333, 0.1686], ["Si", 0.0, 0.3333, 0.1686], ["C", 1.0, 0.5, 0.1825], ["C", 0.1667, 0.8333, 0.1825], ["C", 0.0, 0.0, 0.1825], ["C", 0.1667, 0.3333, 0.1825], ["C", 0.3333, 0.6667, 0.1825], ["C", 0.3333, 0.1667, 0.1825], ["C", 0.5, 0.5, 0.1825], ["C", 0.6667, 0.8333, 0.1825], ["C", 0.5, 1.0, 0.1825], ["C", 0.6667, 0.3333, 0.1825], ["C", 0.8333, 0.6667, 0.1825], ["C", 0.8333, 0.1667, 0.1825], ["Si", 1.0, 0.5, 0.2248], ["Si", 0.1667, 0.8333, 0.2248], ["Si", 0.0, 0.0, 0.2248], ["Si", 0.1667, 0.3333, 0.2248], ["Si", 0.3333, 0.6667, 0.2248], ["Si", 0.3333, 0.1667, 0.2248], ["Si", 0.5, 0.5, 0.2248], ["Si", 0.6667, 0.8333, 0.2248], ["Si", 0.5, 1.0, 0.2248], ["Si", 0.6667, 0.3333, 0.2248], ["Si", 0.8333, 0.6667, 0.2248], ["Si", 0.8333, 0.1667, 0.2248], ["C", 0.1667, 0.6667, 0.2388], ["C", 0.3333, 0.0, 0.2388], ["C", 0.1667, 0.1667, 0.2388], ["C", 0.3333, 0.5, 0.2388], ["C", 0.5, 0.8333, 0.2388], ["C", 0.5, 0.3333, 0.2388], ["C", 0.6667, 0.6667, 0.2388], ["C", 0.8333, 0.0, 0.2388], ["C", 0.6667, 0.1667, 0.2388], ["C", 0.8333, 0.5, 0.2388], ["C", 0.0, 0.8333, 0.2388], ["C", 0.0, 0.3333, 0.2388], ["H", 0.1667, 0.6667, 0.2627], ["H", 0.3333, 0.0, 0.2627], ["H", 0.1667, 0.1667, 0.2627], ["H", 0.3333, 0.5, 0.2627], ["H", 0.5, 0.8333, 0.2627], ["H", 0.5, 0.3333, 0.2627], ["H", 0.6667, 0.6667, 0.2627], ["H", 0.8333, 0.0, 0.2627], ["H", 0.6667, 0.1667, 0.2627], ["H", 0.8333, 0.5, 0.2627], ["H", 0.0, 0.8333, 0.2627], ["H", 0.0, 0.3333, 0.2627], ["N", 0.1712, 0.8589, 0.6508], ["Zr", 0.8612, 0.8067, 0.6843], ["N", 0.2788, 0.366, 0.8569], ["O", 0.9779, 0.7612, 0.8682], ["O", 0.771, 0.2337, 0.806], ["O", 0.8967, 0.1152, 0.9144], ["O", 0.8454, 0.4134, 0.8463], ["O", 0.668, 0.3323, 0.6491], ["N", 0.6927, 0.1096, 0.6904], ["O", 0.3992, 0.1105, 0.8921], ["O", 0.4948, 0.8117, 0.6951], ["N", 0.6494, 0.1857, 0.9159], ["N", 0.742, 0.0833, 0.7569], ["Si", 0.0123, 0.1777, 0.9453], ["O", 0.2314, 0.4614, 0.7475], ["Zr", 0.0577, 0.2425, 0.8794], ["O", 0.7794, 0.6057, 0.8209], ["O", 0.6749, 0.8637, 0.651], ["Zr", 0.4848, 0.7417, 0.8], ["O", 0.9714, 0.7093, 0.6967], ["N", 0.519, 0.5021, 0.9591], ["Zr", 0.3378, 0.7433, 0.8747], ["O", 0.3613, 0.5736, 0.8993], ["O", 0.4842, 0.9968, 0.6492], ["Zr", 0.0068, 0.1671, 0.6733], ["Zr", 0.9674, 0.5697, 0.8792], ["Si", 0.3918, 0.3605, 0.6732], ["O", 0.3615, 0.0131, 0.7693], ["O", 0.4887, 0.48, 0.6477], ["N", 0.2813, 0.8717, 0.8429], ["O", 0.0637, 0.8254, 0.7527], ["Si", 0.9745, 0.8809, 0.8897], ["Si", 0.3551, 0.3598, 0.8235], ["O", 0.8155, 0.5966, 0.7624], ["Si", 0.1831, 0.4545, 0.7118], ["O", 0.0555, 0.0372, 0.8716], ["O", 0.6275, 0.3378, 0.7803], ["Zr", 0.6378, 0.4293, 0.736], ["O", 0.6183, 0.1468, 0.8558], ["Si", 0.2136, 0.0083, 0.6721], ["N", 0.1436, 0.3233, 0.9658], ["Zr", 0.2306, 0.0304, 0.844], ["O", 0.8537, 0.7123, 0.962], ["Si", 0.5385, 0.0889, 0.8877], ["O", 0.2811, 0.6947, 0.7959], ["O", 0.0915, 0.0174, 0.6946], ["Zr", 0.832, 0.4621, 0.7968], ["Zr", 0.6805, 0.5982, 0.918], ["N", 0.6022, 0.5845, 0.8711], ["Zr", 0.2298, 0.0153, 0.7395], ["O", 0.1571, 0.6741, 0.9112], ["Zr", 0.6748, 0.0001, 0.9354], ["O", 0.5245, 0.0075, 0.963], ["O", 0.4963, 0.3313, 0.6964], ["Zr", 0.2893, 0.7786, 0.6789], ["O", 0.1427, 0.6011, 0.8502], ["O", 0.3445, 0.1658, 0.9635], ["O", 0.4433, 0.71, 0.8452], ["O", 0.0142, 0.5239, 0.9624], ["Si", 0.6554, 0.9395, 0.6828], ["O", 0.8798, 0.1663, 0.8477], ["O", 0.3792, 0.2208, 0.8257], ["O", 0.5859, 0.207, 0.7318], ["Zr", 0.0036, 0.6155, 0.7351], ["Si", 0.7452, 0.9302, 0.7447], ["N", 0.7814, 0.9292, 0.7067], ["Si", 0.1852, 0.7172, 0.8211], ["O", 0.3207, 0.6711, 0.6468], ["O", 0.5825, 0.78, 0.7533], ["N", 0.1739, 0.6127, 0.7094], ["O", 0.1565, 0.2588, 0.9173], ["O", 0.6689, 0.8513, 0.9635], ["Zr", 0.5103, 0.6342, 0.7163], ["N", 0.8044, 0.5078, 0.9113], ["O", 0.9993, 0.5024, 0.6472], ["Zr", 0.4904, 0.25, 0.9325], ["O", 0.4486, 0.3953, 0.9082], ["Si", 0.7791, 0.2403, 0.8425], ["O", 0.8636, 0.1698, 0.6457], ["N", 0.8483, 0.1808, 0.9622], ["N", 0.3228, 0.1789, 0.6539], ["O", 0.1701, 0.8092, 0.9641], ["Zr", 0.8225, 0.2489, 0.7244], ["Si", 0.6537, 0.6309, 0.8352], ["Zr", 0.5318, 0.1581, 0.6835], ["O", 0.4745, 0.4743, 0.7517], ["N", 0.3093, 0.6499, 0.9601], ["Si", 0.4212, 0.4812, 0.8792], ["O", 0.1579, 0.3157, 0.6469], ["Si", 0.3001, 0.3655, 0.7595], ["O", 0.5018, 0.5222, 0.816], ["Zr", 0.8407, 0.3475, 0.9319], ["O", 0.2572, 0.3454, 0.7948], ["N", 0.022, 0.2995, 0.7072], ["Zr", 0.7929, 0.0301, 0.8026], ["Zr", 0.3213, 0.4648, 0.9414], ["O", 0.6691, 0.3354, 0.9634], ["O", 0.2478, 0.2077, 0.7461], ["N", 0.3221, 0.9903, 0.6995], ["Zr", 0.9213, 0.7966, 0.7905], ["O", 0.9372, 0.4327, 0.7622], ["N", 0.681, 0.6229, 0.7049], ["Zr", 0.848, 0.5135, 0.6701], ["O", 0.9812, 0.385, 0.8963], ["O", 0.074, 0.8981, 0.9195], ["Si", 0.9388, 0.8659, 0.942], ["O", 0.0804, 0.9591, 0.8134], ["O", 0.8196, 0.6693, 0.6469], ["Si", 0.1704, 0.6716, 0.9477], ["O", 0.5122, 0.9256, 0.8958], ["N", 0.819, 0.8229, 0.9116], ["O", 0.7124, 0.7957, 0.8208], ["N", 0.3276, 0.4489, 0.6951], ["N", 0.818, 0.4381, 0.7116], ["O", 0.9709, 0.9778, 0.6467], ["N", 0.9956, 0.019, 0.9622], ["Zr", 0.5713, 0.1182, 0.7757], ["N", 0.863, 0.9314, 0.7703], ["O", 0.0315, 0.6699, 0.8046], ["N", 0.5812, 0.9527, 0.8033]]}, "structure_after_r2scan": {"lattice_angstrom": [[9.228, 5.328, 0.0], [-9.228, 5.328, 0.0], [0.0, 0.0, 44.808]], "sites_fractional": [["Si", 0.9991, 0.5011, 0.6115], ["Si", 0.1666, 0.8347, 0.613], ["Si", 0.9933, 0.9938, 0.6108], ["Si", 0.1623, 0.3302, 0.6107], ["Si", 0.3295, 0.664, 0.611], ["Si", 0.3287, 0.1649, 0.6135], ["Si", 0.4971, 0.4936, 0.6122], ["Si", 0.6646, 0.8371, 0.6131], ["Si", 0.4974, 0.9982, 0.6118], ["Si", 0.6636, 0.3271, 0.6113], ["Si", 0.8315, 0.6672, 0.6106], ["Si", 0.8343, 0.1692, 0.6085], ["C", 0.1648, 0.6676, 0.5976], ["C", 0.3322, 0.0013, 0.5982], ["C", 0.1629, 0.1625, 0.5979], ["C", 0.3322, 0.4971, 0.5981], ["C", 0.498, 0.832, 0.5981], ["C", 0.4971, 0.3287, 0.5981], ["C", 0.6626, 0.6668, 0.5993], ["C", 0.8303, 0.9982, 0.5969], ["C", 0.664, 0.1637, 0.5969], ["C", 0.8292, 0.498, 0.5979], ["C", 0.9985, 0.8313, 0.5974], ["C", 0.0009, 0.3369, 0.5962], ["Si", 0.1661, 0.6671, 0.5556], ["Si", 0.3331, 0.0006, 0.5559], ["Si", 0.1662, 0.1654, 0.5556], ["Si", 0.3331, 0.4993, 0.5557], ["Si", 0.5, 0.8333, 0.5557], ["Si", 0.499, 0.3317, 0.5557], ["Si", 0.6655, 0.6669, 0.556], ["Si", 0.8325, 0.9991, 0.5551], ["Si", 0.6656, 0.166, 0.5551], ["Si", 0.8325, 0.4995, 0.5555], ["Si", 0.0002, 0.8331, 0.5554], ["Si", 0.0008, 0.3347, 0.5549], ["C", 0.1667, 0.5, 0.5415], ["C", 0.3333, 0.8333, 0.5415], ["C", 0.1667, 1.0, 0.5415], ["C", 0.3333, 0.3333, 0.5415], ["C", 0.5, 0.6667, 0.5415], ["C", 0.5, 0.1667, 0.5415], ["C", 0.6667, 0.5, 0.5415], ["C", 0.8333, 0.8333, 0.5415], ["C", 0.6667, 1.0, 0.5415], ["C", 0.8333, 0.3333, 0.5415], ["C", 0.0, 0.6667, 0.5415], ["C", 0.0, 0.1667, 0.5415], ["Si", 0.1667, 0.5, 0.4992], ["Si", 0.3333, 0.8333, 0.4992], ["Si", 0.1667, 1.0, 0.4992], ["Si", 0.3333, 0.3333, 0.4992], ["Si", 0.5, 0.6667, 0.4992], ["Si", 0.5, 0.1667, 0.4992], ["Si", 0.6667, 0.5, 0.4992], ["Si", 0.8333, 0.8333, 0.4992], ["Si", 0.6667, 1.0, 0.4992], ["Si", 0.8333, 0.3333, 0.4992], ["Si", 0.0, 0.6667, 0.4992], ["Si", 0.0, 0.1667, 0.4992], ["C", 0.1667, 0.6667, 0.4851], ["C", 0.3333, 0.0, 0.4851], ["C", 0.1667, 0.1667, 0.4851], ["C", 0.3333, 0.5, 0.4851], ["C", 0.5, 0.8333, 0.4851], ["C", 0.5, 0.3333, 0.4851], ["C", 0.6667, 0.6667, 0.4851], ["C", 0.8333, 0.0, 0.4851], ["C", 0.6667, 0.1667, 0.4851], ["C", 0.8333, 0.5, 0.4851], ["C", 0.0, 0.8333, 0.4851], ["C", 0.0, 0.3333, 0.4851], ["Si", 0.1667, 0.6667, 0.443], ["Si", 0.3333, 0.0, 0.443], ["Si", 0.1667, 0.1667, 0.443], ["Si", 0.3333, 0.5, 0.443], ["Si", 0.5, 0.8333, 0.443], ["Si", 0.5, 0.3333, 0.443], ["Si", 0.6667, 0.6667, 0.443], ["Si", 0.8333, 0.0, 0.443], ["Si", 0.6667, 0.1667, 0.443], ["Si", 0.8333, 0.5, 0.443], ["Si", 0.0, 0.8333, 0.443], ["Si", 0.0, 0.3333, 0.443], ["C", 1.0, 0.5, 0.4291], ["C", 0.1667, 0.8333, 0.4291], ["C", 0.0, 0.0, 0.4291], ["C", 0.1667, 0.3333, 0.4291], ["C", 0.3333, 0.6667, 0.4291], ["C", 0.3333, 0.1667, 0.4291], ["C", 0.5, 0.5, 0.4291], ["C", 0.6667, 0.8333, 0.4291], ["C", 0.5, 1.0, 0.4291], ["C", 0.6667, 0.3333, 0.4291], ["C", 0.8333, 0.6667, 0.4291], ["C", 0.8333, 0.1667, 0.4291], ["Si", 1.0, 0.5, 0.3868], ["Si", 0.1667, 0.8333, 0.3868], ["Si", 0.0, 0.0, 0.3868], ["Si", 0.1667, 0.3333, 0.3868], ["Si", 0.3333, 0.6667, 0.3868], ["Si", 0.3333, 0.1667, 0.3868], ["Si", 0.5, 0.5, 0.3868], ["Si", 0.6667, 0.8333, 0.3868], ["Si", 0.5, 1.0, 0.3868], ["Si", 0.6667, 0.3333, 0.3868], ["Si", 0.8333, 0.6667, 0.3868], ["Si", 0.8333, 0.1667, 0.3868], ["C", 0.1667, 0.6667, 0.3728], ["C", 0.3333, 0.0, 0.3728], ["C", 0.1667, 0.1667, 0.3728], ["C", 0.3333, 0.5, 0.3728], ["C", 0.5, 0.8333, 0.3728], ["C", 0.5, 0.3333, 0.3728], ["C", 0.6667, 0.6667, 0.3728], ["C", 0.8333, 0.0, 0.3728], ["C", 0.6667, 0.1667, 0.3728], ["C", 0.8333, 0.5, 0.3728], ["C", 0.0, 0.8333, 0.3728], ["C", 0.0, 0.3333, 0.3728], ["H", 0.1667, 0.6667, 0.3489], ["H", 0.3333, 0.0, 0.3489], ["H", 0.1667, 0.1667, 0.3489], ["H", 0.3333, 0.5, 0.3489], ["H", 0.5, 0.8333, 0.3489], ["H", 0.5, 0.3333, 0.3489], ["H", 0.6667, 0.6667, 0.3489], ["H", 0.8333, 0.0, 0.3489], ["H", 0.6667, 0.1667, 0.3489], ["H", 0.8333, 0.5, 0.3489], ["H", 0.0, 0.8333, 0.3489], ["H", 0.0, 0.3333, 0.3489], ["Si", 0.004, 0.5027, 0.0007], ["Si", 0.1714, 0.8305, 0.0004], ["Si", 0.0014, 0.0031, 0.0012], ["Si", 0.1638, 0.3312, 0.0026], ["Si", 0.3338, 0.6635, 0.9988], ["Si", 0.3334, 0.1667, 0.0009], ["Si", 0.5096, 0.5048, 0.9984], ["Si", 0.6681, 0.8368, 0.0004], ["Si", 0.5028, 0.0019, 0.9981], ["Si", 0.6656, 0.3328, 0.9989], ["Si", 0.8385, 0.6742, 0.0], ["Si", 0.8365, 0.1691, 0.0001], ["C", 0.1691, 0.6655, 0.0149], ["C", 0.3356, 0.9996, 0.0133], ["C", 0.168, 0.1661, 0.0154], ["C", 0.3378, 0.5, 0.0134], ["C", 0.4993, 0.8336, 0.0129], ["C", 0.5023, 0.3347, 0.0136], ["C", 0.672, 0.6713, 0.0138], ["C", 0.8344, 0.002, 0.0149], ["C", 0.6681, 0.1681, 0.0132], ["C", 0.8342, 0.5024, 0.012], ["C", 0.0056, 0.8361, 0.0137], ["C", 0.9989, 0.3362, 0.0152], ["Si", 0.1673, 0.6661, 0.0565], ["Si", 0.3339, 0.9996, 0.0559], ["Si", 0.1669, 0.1662, 0.0568], ["Si", 0.3346, 0.5002, 0.0558], ["Si", 0.4994, 0.8334, 0.0556], ["Si", 0.5004, 0.3336, 0.0558], ["Si", 0.6674, 0.6674, 0.056], ["Si", 0.8332, 0.0004, 0.0564], ["Si", 0.6666, 0.1666, 0.0557], ["Si", 0.8331, 0.5001, 0.0556], ["Si", 0.001, 0.8339, 0.0561], ["Si", 0.9993, 0.3339, 0.0567], ["C", 0.1667, 0.5, 0.0701], ["C", 0.3333, 0.8333, 0.0701], ["C", 0.1667, 1.0, 0.0701], ["C", 0.3333, 0.3333, 0.0701], ["C", 0.5, 0.6667, 0.0701], ["C", 0.5, 0.1667, 0.0701], ["C", 0.6667, 0.5, 0.0701], ["C", 0.8333, 0.8333, 0.0701], ["C", 0.6667, 1.0, 0.0701], ["C", 0.8333, 0.3333, 0.0701], ["C", 0.0, 0.6667, 0.0701], ["C", 0.0, 0.1667, 0.0701], ["Si", 0.1667, 0.5, 0.1124], ["Si", 0.3333, 0.8333, 0.1124], ["Si", 0.1667, 1.0, 0.1124], ["Si", 0.3333, 0.3333, 0.1124], ["Si", 0.5, 0.6667, 0.1124], ["Si", 0.5, 0.1667, 0.1124], ["Si", 0.6667, 0.5, 0.1124], ["Si", 0.8333, 0.8333, 0.1124], ["Si", 0.6667, 1.0, 0.1124], ["Si", 0.8333, 0.3333, 0.1124], ["Si", 0.0, 0.6667, 0.1124], ["Si", 0.0, 0.1667, 0.1124], ["C", 0.1667, 0.6667, 0.1265], ["C", 0.3333, 0.0, 0.1265], ["C", 0.1667, 0.1667, 0.1265], ["C", 0.3333, 0.5, 0.1265], ["C", 0.5, 0.8333, 0.1265], ["C", 0.5, 0.3333, 0.1265], ["C", 0.6667, 0.6667, 0.1265], ["C", 0.8333, 0.0, 0.1265], ["C", 0.6667, 0.1667, 0.1265], ["C", 0.8333, 0.5, 0.1265], ["C", 0.0, 0.8333, 0.1265], ["C", 0.0, 0.3333, 0.1265], ["Si", 0.1667, 0.6667, 0.1686], ["Si", 0.3333, 0.0, 0.1686], ["Si", 0.1667, 0.1667, 0.1686], ["Si", 0.3333, 0.5, 0.1686], ["Si", 0.5, 0.8333, 0.1686], ["Si", 0.5, 0.3333, 0.1686], ["Si", 0.6667, 0.6667, 0.1686], ["Si", 0.8333, 0.0, 0.1686], ["Si", 0.6667, 0.1667, 0.1686], ["Si", 0.8333, 0.5, 0.1686], ["Si", 0.0, 0.8333, 0.1686], ["Si", 0.0, 0.3333, 0.1686], ["C", 1.0, 0.5, 0.1825], ["C", 0.1667, 0.8333, 0.1825], ["C", 0.0, 0.0, 0.1825], ["C", 0.1667, 0.3333, 0.1825], ["C", 0.3333, 0.6667, 0.1825], ["C", 0.3333, 0.1667, 0.1825], ["C", 0.5, 0.5, 0.1825], ["C", 0.6667, 0.8333, 0.1825], ["C", 0.5, 1.0, 0.1825], ["C", 0.6667, 0.3333, 0.1825], ["C", 0.8333, 0.6667, 0.1825], ["C", 0.8333, 0.1667, 0.1825], ["Si", 1.0, 0.5, 0.2248], ["Si", 0.1667, 0.8333, 0.2248], ["Si", 0.0, 0.0, 0.2248], ["Si", 0.1667, 0.3333, 0.2248], ["Si", 0.3333, 0.6667, 0.2248], ["Si", 0.3333, 0.1667, 0.2248], ["Si", 0.5, 0.5, 0.2248], ["Si", 0.6667, 0.8333, 0.2248], ["Si", 0.5, 1.0, 0.2248], ["Si", 0.6667, 0.3333, 0.2248], ["Si", 0.8333, 0.6667, 0.2248], ["Si", 0.8333, 0.1667, 0.2248], ["C", 0.1667, 0.6667, 0.2388], ["C", 0.3333, 0.0, 0.2388], ["C", 0.1667, 0.1667, 0.2388], ["C", 0.3333, 0.5, 0.2388], ["C", 0.5, 0.8333, 0.2388], ["C", 0.5, 0.3333, 0.2388], ["C", 0.6667, 0.6667, 0.2388], ["C", 0.8333, 0.0, 0.2388], ["C", 0.6667, 0.1667, 0.2388], ["C", 0.8333, 0.5, 0.2388], ["C", 0.0, 0.8333, 0.2388], ["C", 0.0, 0.3333, 0.2388], ["H", 0.1667, 0.6667, 0.2627], ["H", 0.3333, 0.0, 0.2627], ["H", 0.1667, 0.1667, 0.2627], ["H", 0.3333, 0.5, 0.2627], ["H", 0.5, 0.8333, 0.2627], ["H", 0.5, 0.3333, 0.2627], ["H", 0.6667, 0.6667, 0.2627], ["H", 0.8333, 0.0, 0.2627], ["H", 0.6667, 0.1667, 0.2627], ["H", 0.8333, 0.5, 0.2627], ["H", 0.0, 0.8333, 0.2627], ["H", 0.0, 0.3333, 0.2627], ["N", 0.1753, 0.8495, 0.6509], ["Zr", 0.8954, 0.8014, 0.6853], ["N", 0.2952, 0.3337, 0.8587], ["O", 0.0098, 0.7587, 0.8689], ["O", 0.7866, 0.2008, 0.8067], ["O", 0.9017, 0.0937, 0.9146], ["O", 0.8588, 0.3827, 0.8468], ["O", 0.6673, 0.318, 0.6486], ["N", 0.7139, 0.0851, 0.6921], ["O", 0.3999, 0.0674, 0.8916], ["O", 0.4926, 0.7861, 0.695], ["N", 0.6607, 0.1693, 0.9134], ["N", 0.7508, 0.0496, 0.7577], ["Si", 0.0173, 0.1666, 0.9453], ["O", 0.234, 0.4201, 0.7496], ["Zr", 0.0727, 0.2227, 0.8794], ["O", 0.7995, 0.5755, 0.8243], ["O", 0.6754, 0.8547, 0.6503], ["Zr", 0.4988, 0.7031, 0.8008], ["O", 0.9961, 0.6876, 0.6972], ["N", 0.5244, 0.517, 0.9604], ["Zr", 0.3542, 0.7125, 0.8752], ["O", 0.3733, 0.5419, 0.8997], ["O", 0.4981, 0.9984, 0.6483], ["Zr", 0.9853, 0.162, 0.6699], ["Zr", 0.983, 0.554, 0.878], ["Si", 0.4038, 0.3416, 0.6741], ["O", 0.3721, 0.9716, 0.7687], ["O", 0.4946, 0.4669, 0.6485], ["N", 0.2935, 0.8349, 0.8427], ["O", 0.0723, 0.7948, 0.7537], ["Si", 0.9816, 0.8644, 0.8904], ["Si", 0.37, 0.3222, 0.8255], ["O", 0.8246, 0.5614, 0.7644], ["Si", 0.1966, 0.4278, 0.714], ["O", 0.0604, 0.0186, 0.8716], ["O", 0.6368, 0.303, 0.7823], ["Zr", 0.6458, 0.396, 0.7381], ["O", 0.6238, 0.1188, 0.8538], ["Si", 0.2284, 0.9972, 0.6728], ["N", 0.1441, 0.3145, 0.9657], ["Zr", 0.2311, 0.9842, 0.8458], ["O", 0.855, 0.7023, 0.9625], ["Si", 0.5489, 0.0633, 0.886], ["O", 0.2956, 0.6542, 0.7966], ["O", 0.1023, 0.9873, 0.6968], ["Zr", 0.8436, 0.4278, 0.7981], ["Zr", 0.6891, 0.573, 0.9211], ["N", 0.6147, 0.5512, 0.8736], ["Zr", 0.2414, 0.9852, 0.74], ["O", 0.1667, 0.6613, 0.911], ["Zr", 0.6895, 0.9924, 0.9338], ["O", 0.515, 0.0158, 0.961], ["O", 0.5084, 0.3071, 0.6968], ["Zr", 0.2782, 0.7483, 0.6805], ["O", 0.1589, 0.5663, 0.8509], ["O", 0.3386, 0.1627, 0.9643], ["O", 0.4587, 0.6781, 0.846], ["O", 0.0159, 0.5185, 0.9623], ["Si", 0.6559, 0.9096, 0.6841], ["O", 0.888, 0.135, 0.8496], ["O", 0.3831, 0.177, 0.8277], ["O", 0.5971, 0.1779, 0.7332], ["Zr", 0.0125, 0.5875, 0.7356], ["Si", 0.7494, 0.8946, 0.7458], ["N", 0.77, 0.8784, 0.7075], ["Si", 0.1997, 0.6794, 0.8213], ["O", 0.3206, 0.6604, 0.6469], ["O", 0.5883, 0.7442, 0.7536], ["N", 0.1828, 0.5835, 0.712], ["O", 0.1605, 0.2394, 0.9181], ["O", 0.6689, 0.8498, 0.9639], ["Zr", 0.5391, 0.6155, 0.7146], ["N", 0.8325, 0.5076, 0.9109], ["O", 0.9903, 0.5053, 0.648], ["Zr", 0.477, 0.1855, 0.9336], ["O", 0.4638, 0.3605, 0.9116], ["Si", 0.7903, 0.2101, 0.8432], ["O", 0.8508, 0.1817, 0.6441], ["N", 0.8514, 0.174, 0.9614], ["N", 0.3237, 0.1683, 0.6544], ["O", 0.1731, 0.8028, 0.964], ["Zr", 0.84, 0.2275, 0.7276], ["Si", 0.6682, 0.5958, 0.8376], ["Zr", 0.5517, 0.1379, 0.6838], ["O", 0.4899, 0.4527, 0.7518], ["N", 0.3101, 0.6424, 0.9603], ["Si", 0.435, 0.4429, 0.882], ["O", 0.1497, 0.3109, 0.647], ["Si", 0.3176, 0.3384, 0.7607], ["O", 0.5198, 0.4829, 0.8182], ["Zr", 0.8478, 0.3406, 0.9311], ["O", 0.2789, 0.3163, 0.7961], ["N", 0.0328, 0.2746, 0.7084], ["Zr", 0.8035, 0.9967, 0.8037], ["Zr", 0.3276, 0.4589, 0.9431], ["O", 0.6619, 0.3285, 0.9613], ["O", 0.274, 0.1821, 0.7472], ["N", 0.338, 0.9733, 0.6991], ["Zr", 0.93, 0.7619, 0.7915], ["O", 0.946, 0.3978, 0.7627], ["N", 0.7071, 0.5922, 0.7036], ["Zr", 0.8284, 0.4957, 0.6728], ["O", 0.9902, 0.3689, 0.8977], ["O", 0.0808, 0.8935, 0.9207], ["Si", 0.941, 0.8555, 0.9423], ["O", 0.0896, 0.9242, 0.8137], ["O", 0.8318, 0.6704, 0.6476], ["Si", 0.1726, 0.664, 0.9475], ["O", 0.5288, 0.9035, 0.895], ["N", 0.8232, 0.7997, 0.9113], ["O", 0.7242, 0.7577, 0.8217], ["N", 0.3435, 0.4313, 0.6964], ["N", 0.8242, 0.4085, 0.7125], ["O", 0.9764, 0.9805, 0.6479], ["N", 0.9941, 0.0073, 0.9627], ["Zr", 0.5793, 0.0829, 0.7767], ["N", 0.8673, 0.8938, 0.771], ["O", 0.0455, 0.6338, 0.8052], ["N", 0.593, 0.9157, 0.804]]}, "definitions": "The barrier for holes is the channel's valence edge less the insulator's, and that for electrons is the insulator's conduction edge less the channel's. By our own rule, the glass's valence edge passes over one filled level for every 20 anions, which in oxides usually puts it 0.2 to 0.7 eV under the highest, and with nitrogen can put it further. Its conduction edge passes over up to as many empty levels that are spread over fewer than ten atoms.", "run_times": ["r²SCAN and HSE06 on the channel's crystal (8 atoms): 8 s on 16 vCPUs (Intel Xeon).", "melt, quench and vibrations of the glass with PET-MAD, 6 runs (110 atoms): 3,071 to 3,466 s each on 4 vCPUs (AMD EPYC).", "r²SCAN relaxation of the glass in the DFT code, 6 runs (110 atoms): 198 to 617 s each on 16 vCPUs (AMD EPYC, Intel Xeon).", "levels of the glass in the DFT code, once with HSE06 and twice with dielectric-dependent PBE0, 6 runs (110 atoms): 205 to 353 s each on 16 vCPUs (AMD EPYC, Intel Xeon).", "melt and quench of the insulator on the channel with PET-MAD, 10 runs (288 atoms): 1,504 to 2,338 s each on 16 vCPUs (AMD EPYC).", "r²SCAN relaxation of the stack in the DFT code, 10 runs (384 atoms): 191 to 587 s each on 16 vCPUs (AMD EPYC)."]}